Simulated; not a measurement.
{"formula": "K4Si23", "space_group": "Pm-3n", "property": "relaxed structure and ground state", "method": {"name": "MS2", "program": "VASP 6.6.1", "in_general": "The crystal is relaxed with density functional theory in VASP, a plane-wave PAW code, using MS2, a meta-GGA functional, with spin. DFT starts from a learned potential's guess (PET-MAD or PET-OMat) where that lies near the starting structure, and from the starting structure too where the guess goes far. A few collinear magnetic orders are tried wherever a moment survives, and the relaxation keeps the starting symmetry unless such an order lowers it. All this is at 0 K, for perfectly ordered crystals, without zero-point energy, spin–orbit coupling, a Hubbard U or long-range dispersion forces. VASP gives the energies, forces and stresses, and our own optimiser moves the atoms and the cell, with the stress corrected for the finite cutoff. In our tests, runs on one structure settled in states up to 0.17 eV per atom apart, and volumes were up to 8% too small."}, "values": {"volume_Å3_per_atom": 19.92, "density_g_per_cm3": 2.48, "formation_energy_eV_per_atom": 0.014, "band_gap_eV": 0.0, "magnetic_order": "none"}, "structure": {"cell": {"a": 10.247}, "sites": [["K", "2a", 0, 0, 0], ["K", "6c", 0.25, 0, 0.5], ["Si", "6d", 0.25, 0.5, 0], ["Si", "16i", 0.1848, 0.1848, 0.1848], ["Si", "24k", 0, 0.1184, 0.3067]], "relaxed_in": "MS2", "starting_structure": "a calculated one from the Materials Project", "before_relaxation": {"space_group": "Pm-3n", "cell": {"a": 10.285}, "sites": [["K", "2a", 0, 0, 0], ["K", "6c", 0.25, 0, 0.5], ["Si", "6d", 0.25, 0.5, 0], ["Si", "16i", 0.185, 0.185, 0.185], ["Si", "24k", 0, 0.1184, 0.3066]]}}, "notes_on_the_results": {"notes": ["Relaxed K₄Si₂₃: space group Pm-3n, 54 atoms in the primitive cell, 19.92 Å³ per atom, 2.48 g/cm³", "Neighbours: K1 has 20 Si (8 at 3.28 and 12 at 3.37 Å). K2 has 24 Si at 3.46 to 3.95 Å. Si1 has 4 Si at 2.40 Å and 4 K at 3.62 Å. Si2 has 4 Si (1 at 2.32 and 3 at 2.37 Å) and 4 K (1 at 3.28 and 3 at 3.80 Å) [12 more Si at 3.79 to 3.85 Å]. Si3 has 4 Si (2 at 2.37, 1 at 2.40 and 1 at 2.43 Å) and 4 K (1 at 3.37, 2 at 3.46 and 1 at 3.95 Å) [10 more Si at 3.81 to 3.89 Å].", "Formation energy: 0.014 eV per atom, from bcc K (space group Im-3m) and Si (space group Fd-3m).", "Magnetism: no moments survive from a start with parallel spins.", "Band gap (MS2): none, so it is a metal. Its Fermi level lies about 0.7 eV above a gap of about 1.5 eV, with 8 electrons between them for every 54 atoms. The density of states at the Fermi level, averaged over about 0.1 eV, is 0.33 per eV per atom."]}, "run_times": {"this_calculation": ["The learned potential PET-MAD, first guess at the structure, which DFT may not use (54 atoms): 16 s on 4 vCPUs (Intel Xeon).", "VASP, MS2 single point (54 atoms, 4 k-points, spin-polarised, light settings): 12 min on 4 vCPUs (AMD EPYC).", "VASP, MS2 single point (54 atoms, 54 k-points): 6.9 min on 16 vCPUs (AMD EPYC).", "The learned potential PET-OMat, finite-difference Hessian to precondition DFT's relaxation (54 atoms): 12 s on 4 vCPUs (Intel Xeon).", "VASP, MS2 relaxation (54 atoms, 3×3×3 k-mesh, 4 steps): 9.8 min on 16 vCPUs (AMD EPYC).", "VASP, MS2 single point with band energies (54 atoms, 54 k-points, bands at 26 k-points): 52 min on 16 vCPUs (AMD EPYC).", "Together these used 19 vCPU-hours."]}}